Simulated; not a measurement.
{"formula": "Sm3InS6", "space_group": "Pnnm", "property": "relaxed structure and formation energy", "method": {"name": "r²SCAN", "program": "our DFT code", "known_error": "On compounds of trivalent lanthanides with 4f in the core in our tests, it missed measured volumes by 1.5% and five formation enthalpies by 0.1 eV per atom on average. Its competing phases and elements may have used one too. Put on one zero, their energies agreed within 0.13 meV per atom in nine of ten, but about one magnetic run in fifty ended in another state."}, "notes": ["A learned potential took the relaxation's first steps, and DFT finished it. No distortion of lower symmetry was looked for, except any that an order of spins or orbitals brings, so the crystal may be unstable against one.", "The hull is built from a list of measured and predicted phases of these elements, in the same method. Most of those were relaxed by a learned potential and then loosely by DFT, which in a few left the potential's cell as it was.", "A label such as Sm1 counts that element's sites, in the structure's order.", "Sm is calculated as trivalent, with its 4f electrons held in the core, so their moment and levels are left out. Its PAW file is pslibrary's, regenerated with an added f projector that was set by agreement with VASP.", "Holding 4f in the core leaves false steps in formation energy from one lanthanide to the next. The energy above the hull mostly cancels these steps. A frozen 4f shell overstates the lanthanides' contraction. In our r²SCAN tests against measured cells, insulators' volumes were typically 2% too large with Pr or Nd and 1 to 2% too small with Dy to Tm, against 0.5% too large with Y, La or Lu. Sm's empty 4f level may really lie below the conduction band, and narrow the gap.", "The gap in r²SCAN is typically 20 to 30% too narrow, by our tests."], "structure": {"cell": {"a": 13.709, "b": 16.65, "c": 3.918}, "sites": [["Sm", "4g", 0.2482, 0.1059, 0], ["Sm", "4g", 0.311, 0.8538, 0], ["Sm", "4g", 0.4597, 0.2768, 0], ["In", "2a", 0, 0, 0], ["In", "2c", 0, 0.5, 0], ["S", "4g", 0.1114, 0.2528, 0], ["S", "4g", 0.1121, 0.885, 0], ["S", "4g", 0.182, 0.7135, 0], ["S", "4g", 0.1896, 0.4801, 0], ["S", "4g", 0.4054, 0.584, 0], ["S", "4g", 0.4794, 0.1034, 0]], "relaxed_in": "r²SCAN", "before_relaxation": {"source": "a measured one from the Crystallography Open Database", "space_group": "Pnnm", "cell": {"a": 13.632, "b": 16.513, "c": 3.901}, "sites": [["Sm", "4g", 0.2479, 0.1061, 0], ["Sm", "4g", 0.3119, 0.8539, 0], ["Sm", "4g", 0.4592, 0.2776, 0], ["In", "2a", 0, 0, 0], ["In", "2c", 0, 0.5, 0], ["S", "4g", 0.1107, 0.2525, 0], ["S", "4g", 0.1131, 0.8864, 0], ["S", "4g", 0.1816, 0.7132, 0], ["S", "4g", 0.1904, 0.4804, 0], ["S", "4g", 0.4049, 0.584, 0], ["S", "4g", 0.4785, 0.104, 0]]}}, "values": {"formation_energy_eV_per_atom": -2.008, "energy_above_hull_meV_per_atom": 0, "band_gap_eV": 1.28, "gap_is_direct": true, "least_direct_gap_eV": 1.28, "density_g_per_cm3": 5.63, "volume_Å3_per_atom": 22.36, "magnetic_order_without_4f_moments": "none", "dimensions_of_bonding": 3, "is_polar": false, "nearest_neighbours_Å": {"In–S": 2.46, "Sm–S": 2.78}, "neighbours": {"Sm1": "8 S at 2.82 to 3.17 Å", "Sm2": "7 S at 2.78 to 2.96 Å", "Sm3": "8 S at 2.84 to 2.96 Å", "In1 and In2": "6 S at 2.46 to 2.73 Å", "S1 and S3": "5 Sm at 2.79 to 3.08 Å", "S2": "1 In at 2.46 Å and 3 Sm (1 at 2.78 and 2 at 2.84 Å)", "S4": "1 In at 2.62 Å and 4 Sm (2 at 2.87 and 2 at 2.99 Å)", "S5 and S6": "2 In at 2.62 to 2.73 Å and 3 Sm at 2.90 to 3.17 Å"}, "shortest_distances_of_other_pairs_Å": {"Sm–Sm": 3.82, "Sm–In": 3.83, "In–In": 3.92}, "lowest_mixture_of_other_formulas": [{"formula": "Sm2S3", "space_group": "Pnma", "share_of_atoms": 0.75, "formation_energy_eV_per_atom": -2.403, "structure_is_from": "the Materials Project"}, {"formula": "In2S3", "space_group": "I4_1/amd", "share_of_atoms": 0.25, "formation_energy_eV_per_atom": -0.767, "structure_is_from": "the Materials Project"}], "energy_above_that_mixture_meV_per_atom": -14}, "measured": ["Measured at an unlisted temperature: a = 13.632 Å, b = 16.513 Å and c = 3.901 Å (Messain et al., Acta Crystallographica B 33, 2540, 1977; COD 2106396). The relaxed volume is 1.8% larger. In the measured cell, the relaxed fractional coordinates put every atom within 0.03 Å of its measured place.", "Measured: volume 21.95 Å³/atom (diffraction)."], "notes_on_the_results": {"notes": ["Through its 8 S, Sm1 shares faces with 3 Sm, edges with 5 Sm and 3 In, and corners with 5 Sm and 2 In. Through its 7 S, Sm2 shares a face with 1 Sm, edges with 7 Sm and 2 In, and corners with 5 Sm and 1 In. Through its 8 S, Sm3 shares faces with 4 Sm, edges with 4 Sm and 2 In, and corners with 4 Sm and 2 In. Through its 6 S, In1 shares edges with 6 Sm and 2 In, and corners with 6 Sm. Through its 6 S, In2 shares edges with 8 Sm and 2 In, and corners with 4 Sm.", "The formation energy is relative to rhombohedral Sm, tetragonal In and orthorhombic S₈.", "No other structure of this formula was found to lie lower.", "The relaxed crystal is itself among the listed phases, one from the Materials Project, and the Materials Project or the COD lists a sample in its space group.", "No moments survive from a start with parallel spins.", "The band gap is direct, at Γ."]}, "run_times": {"relaxation_and_ground_state": ["The learned potential PET-OMat, first guess at the structure, which DFT may not use (40 atoms): 10 s on 4 vCPUs (AMD EPYC).", "Our DFT code, r²SCAN single point, 2 runs (40 atoms): 20 s (12 k-points, spin-polarised) and 20 s (60 k-points) on 16 vCPUs (AMD EPYC).", "Our DFT code, r²SCAN relaxation (40 atoms, 12 k-points, 5 steps): 25 s on 16 vCPUs (AMD EPYC).", "Our DFT code, r²SCAN single point with band energies, 2 runs (40 atoms, 12 k-points): 19 s (bands at 13 k-points) and 31 s (bands at 34 k-points) on 16 vCPUs (AMD EPYC).", "Together these used 31 vCPU-minutes."]}}